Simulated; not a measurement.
{"formula": "BaGeSiS4", "space_group": "P2_1/m", "property": "surface energy and band edges", "of": {"face": "(1 1 0)", "termination": "S, with S at 0.21 Å and BaGe at 0.47 Å beneath it as cut"}, "method": {"name": "r²SCAN+rVV10 on a slab, with HSE06 for the band edges that are marked so", "program": "dft", "known_error": "In our tests on ten faces, ionisation energies were on average 0.4 eV off in HSE06 and 0.8 in r²SCAN, and up to 1.1 and 1.7 too low (MgO), and seven faces' affinities 0.3 and 0.4 eV off on average, and up to 0.9 and 1.2; the surface energy is untested."}, "notes": ["The cut breaks 8.1 Ba–S (3.22 to 3.39 Å) and 2.7 Ge–S (2.40 Å) bonds per nm², for the two new faces together.", "The slab is bare and stoichiometric. A learned potential (PET-OMat) chose its cut and starting positions, from which r²SCAN+rVV10 relaxed it, with its middle held. A reconstruction may have been missed.", "The remaining notes are on the crystal's structure and ground state.", "The gap in r²SCAN+rVV10 is typically 20 to 30% too narrow, by our tests."], "structure": {"cell": {"a": 7.403, "b": 6.544, "c": 7.725, "beta": 108.06}, "sites": [["Ba", "2e", 0.012, 0.25, 0.2469], ["Ge", "2e", 0.4877, 0.25, 0.2362], ["Si", "2e", 0.309, 0.25, 0.7721], ["S", "2e", 0.072, 0.25, 0.8646], ["S", "2e", 0.585, 0.25, 0.9694], ["S", "4f", 0.2856, 0.5049, 0.5933]], "relaxed_in": "r²SCAN+rVV10", "starting_structure": "a calculated one from the Alexandria database", "slab": {"atoms": 70, "thickness_A": 24.0, "surface_cell": {"a": 7.73, "b": 9.88, "gamma": 76.6}}}, "values": {"surface_energy_J_per_m2": 0.37, "ionisation_energy_eV": 5.96, "electron_affinity_eV": 3.19, "ionisation_energy_hse06_eV": 6.36, "electron_affinity_hse06_eV": 2.96, "gap_at_face_eV": 2.76, "tensile_surface_stress_averaged_over_directions_N_per_m": -0.1, "outer_atoms_move_out_from_slab_middle_A": {"S": 0.06}}, "ground_state": {"method": "r²SCAN+rVV10", "program": "dft", "energy_above_hull_meV_per_atom": 30, "magnetic_order": "none"}, "run_times": {"this_property": ["The learned potential PET-OMat, first guess at the structure, which DFT may not use (14 atoms): 13 s on 4 vCPUs (AMD EPYC).", "The learned potential PET-OMat, screening and relaxations of candidate slabs, 3 runs (at most 128 atoms): from 50 s (1 face) to 5.5 min (14 faces) on 16 vCPUs (AMD EPYC), summing to 7.6 min.", "r²SCAN+rVV10 relaxation in a fixed cell, 6 runs (cell with vacuum): from 15 s (28 atoms, 9 k-points, 5 steps) to 58 s (42 atoms, 6 k-points, 7 steps) on 16 vCPUs, summing to 3.0 min.", "r²SCAN+rVV10 single point, 7 runs (cell with vacuum): from 11 s (42 atoms, 4 k-points) to 32 s (70 atoms, 9 k-points) on 16 vCPUs, summing to 2.3 min.", "r²SCAN+rVV10 single point, 5 runs: from 11 s (14 atoms, 54 k-points) to 22 s (28 atoms, 4 k-points, cell with vacuum) on 4 vCPUs (Intel Xeon), summing to 84 s.", "r²SCAN+rVV10 single point with band energies, 3 runs (cell with vacuum): from 30 s (42 atoms, 12 k-points, bands at 16 k-points) to 82 s (70 atoms, 9 k-points, bands at 17 k-points) on 16 vCPUs (AMD EPYC), summing to 2.5 min.", "r²SCAN+rVV10 single point with band energies, 2 runs (14 atoms, 24 k-points, bands at 1 k-point): 9 s each on 4 vCPUs (Intel Xeon).", "HSE06 single point with band energies (14 atoms, 24 k-points, bands at 4 k-points): 15 s on 16 vCPUs (AMD EPYC).", "HSE06 single point, 3 runs (4 k-points, cell with vacuum): from 25 s (28 atoms) to 66 s (42 atoms) on 16 vCPUs, summing to 2.0 min.", "Together these used 4.8 vCPU-hours.", "These runs were for 3 cuts of its faces together."]}}